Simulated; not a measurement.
{"formula": "KPdCl2F", "space_group": "P4/mmm", "property": "band gap", "method": {"name": "HSE06, without phonons or spin–orbit coupling", "program": "dft", "known_error": "In our one test on a magnet of a 4d or 5d metal HSE06's gap was about 2 eV wider than the measured one, and in 44 magnetic insulators of 3d metals it missed by 0.7 eV on average."}, "notes": ["Whether the gap is direct is judged in the zone of the magnetic cell, which is twice as large as the crystal's primitive cell and folds its bands.", "The remaining notes are on the crystal's structure and ground state.", "r²SCAN can choose the wrong magnetic order, or give one to a crystal that really has none."], "values": {"band_gap_eV": 1.95, "gap_type": "indirect", "least_direct_gap_eV": 2.41}, "structure": {"cell": {"a": 4.962, "c": 4.248}, "sites": [["K", "1a", 0, 0, 0], ["Pd", "1d", 0.5, 0.5, 0.5], ["Cl", "2e", 0, 0.5, 0.5], ["F", "1c", 0.5, 0.5, 0]], "relaxed_in": "r²SCAN", "starting_structure": "a calculated one from the Alexandria database"}, "ground_state": {"method": "r²SCAN", "program": "dft", "energy_above_hull_meV_per_atom": 37, "band_gap_eV": 0.76, "magnetic_order": "antiferromagnetic"}, "run_times": {"this_property": ["HSE06 single point with band energies (10 atoms, 45 k-points, bands at 4 k-points, spin-polarised): 26 s on 16 vCPUs (Intel Xeon)."]}}